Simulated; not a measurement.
{"material": "amorphous SiO₂/largely crystalline HfO₂ with an oxide layer of 75% Ge and 25% Ta", "family": "dipole layers between amorphous silica and largely crystalline hafnia", "design": {"dopant": "Ta", "codopant": "Ge", "share": 75}, "added_cations_1e14_per_cm2": {"Ge": 5.44, "Ta": 1.81}, "method": "Learned potentials made this structure. NEP89 quenched the two films, and PET-MAD relaxed them, and then, with every mass set to 25 u, melted the middle of the stack at 5000 K, held it at 3200 K for 4.5 ps, cooled it to 1400 K in 9 ps and then to 100 K, and relaxed it. r²SCAN at 500 eV (PAW, Γ point, dipole correction) then relaxed it for up to 12 steps, towards 0.12 eV/Å. Atoms tagged 0 stayed where the potentials put them, and those tagged 2 moved as one body. The undoped stacks' and crystalline oxides' values were calculated beforehand in the DFT code, with the same PAW files. A threshold shift is the vacuum step of a blank, which is the same stack with a layer of HfO₂, less this stack's.", "check_against_measurements": "This method missed its check: for six elements, differences between mean shifts were 0.32 V off, where 0.25 was allowed and predicting no change gives 0.44. That supports a large change's direction, and not its size. The other quantities are unchecked. No measured shift was compared for Ge.", "limits": "There is no silicon channel, gate metal or fixed charge, and the layer was put at the interface by hand. The potentials have no explicit long-range electrostatics. PET-MAD's energies favour large dipoles more than r²SCAN's do, so it probably exaggerates differences between layers. The slab's free faces can set its gap. The melt's height is fixed by an assumed volume for each oxide, which the added thickness mostly repeats.", "note": "This is one small glass. Its step scatters from glass to glass by 0.6 to 1.2 V, depending on the layer, so only the mean of many is a prediction. A state's shares are as the DFT code divides it among the atoms, and another division would give other shares.", "zero_of_the_shifts": "The blank only adds HfO₂ to HfO₂, which should shift nothing, yet its vacuum step lies 0.26 ± 0.05 V from that of the stack with no layer, for an unknown cause. So the zero of these shifts is unsure by about that much, and those from the blank were mostly more negative than the measured ones. This layer's mean shift is negative from the blank and positive from the stack with no layer, so the calculation doesn't show which way it moves a threshold.", "threshold_shift_of_all_cells_V": {"mean": -0.209, "standard_error": 0.072, "cells": 126, "mean_from_the_stack_with_no_layer": 0.06}, "r2SCAN": {"vacuum_step_hafnia_less_silica_eV": -1.405, "slab_gap_eV": 3.354, "highest_filled_state_shares": {"Si": 0.0, "O": 0.96, "Hf": 0.04, "Ge": 0.0, "Ta": 0.0}, "lowest_empty_state_shares": {"Si": 0.01, "O": 0.33, "Hf": 0.06, "Ge": 0.03, "Ta": 0.57}, "threshold_shift_V": -0.9, "largest_force_left_eV_per_angstrom": 0.037, "dopants": {"Ge": {"effective_coordination_number": 4.22, "oxygen_bond_angstrom": 1.776, "share_of_its_oxygens_on_Si": 0.27, "share_of_its_oxygens_on_Hf": 0.64}, "Ta": {"effective_coordination_number": 5.95, "oxygen_bond_angstrom": 1.992, "share_of_its_oxygens_on_Si": 0.42, "share_of_its_oxygens_on_Hf": 0.67}}, "Si_O_Si_bridges": 40, "oxygens_on_one_Si": 16, "O_O_bonds": 0}, "structure_from_the_learned_potentials": {"cell_angstrom": [10.5, 10.5, 29.0], "elements": "Si O Si Si Si O O Si O O Si O O O O O Si O Si O O O O Si O Si Si O O O O Si O O O Si Si Si O O O Si Si Si Si O Si O O O O O O Si O O Si O O O O O O O O O Si O O Si O O Hf Hf O O O O Hf O Hf O O O O O O O Hf O O O O Hf Hf O O O Hf Hf O O Hf Hf O O O Hf O O O O O O O Hf Hf O Hf O O O O O O O O Hf O Hf O Hf Hf O O Hf O Hf O Hf O Hf Hf O O O Ge Ge Ta O O O O O O O O O O Ge Ge O Ge O O Ge O Ta O", "tags": "0001010000011000011101010110001101000011101101101010110000110100111010112122212111221112112122221221222122112211222122111122111212112112212211111111111111111111111111111", "positions_angstrom": [[4.517, 4.554, 6.061], [3.075, 4.313, 6.754], [4.161, 9.939, 6.078], [6.487, 10.488, 13.912], [8.043, 7.101, 6.144], [4.505, 0.349, 10.059], [4.951, 3.144, 5.405], [3.866, 0.668, 8.559], [1.1, 3.578, 8.421], [8.564, 9.489, 8.51], [5.426, 1.963, 6.422], [9.634, 0.825, 10.407], [4.135, 7.159, 15.837], [9.339, 2.092, 8.149], [1.422, 2.11, 6.314], [8.844, 5.83, 5.547], [1.598, 0.598, 6.895], [5.818, 10.299, 12.454], [5.652, 9.961, 10.876], [7.136, 10.298, 10.33], [9.036, 8.365, 6.206], [3.601, 0.993, 13.379], [6.899, 2.22, 6.987], [6.255, 5.597, 13.689], [2.257, 0.732, 8.373], [4.99, 6.779, 10.902], [8.703, 10.013, 10.062], [7.51, 6.721, 7.641], [4.508, 1.939, 7.776], [8.569, 0.456, 6.253], [1.229, 7.872, 11.868], [10.348, 8.625, 12.323], [5.689, 4.797, 7.168], [4.693, 3.271, 14.129], [2.621, 10.382, 5.859], [6.006, 6.187, 7.94], [9.541, 4.578, 6.263], [8.461, 1.982, 6.768], [5.313, 8.371, 10.821], [5.656, 6.123, 9.548], [9.419, 8.904, 11.015], [9.264, 9.726, 7.042], [4.154, 2.415, 12.838], [2.172, 6.552, 12.069], [1.624, 3.633, 6.868], [0.482, 2.5, 12.153], [9.655, 2.187, 11.287], [5.227, 0.574, 5.607], [5.552, 6.065, 12.296], [0.638, 4.596, 6.004], [3.003, 3.202, 12.037], [5.017, 7.252, 7.22], [9.624, 1.658, 15.319], [2.797, 7.283, 14.969], [9.304, 4.631, 7.896], [4.519, 5.859, 5.07], [5.155, 7.275, 5.593], [0.322, 10.137, 7.087], [7.285, 4.396, 13.303], [5.322, 10.031, 14.957], [6.736, 7.377, 5.209], [9.582, 7.633, 13.309], [4.384, 8.617, 5.172], [4.37, 9.854, 7.718], [1.302, 5.161, 11.984], [9.608, 3.496, 10.315], [1.542, 3.661, 12.579], [8.979, 3.137, 5.746], [2.888, 6.547, 13.53], [10.008, 3.449, 8.781], [8.359, 2.098, 12.21], [1.544, 3.645, 14.204], [3.65, 2.895, 22.41], [2.007, 6.736, 19.82], [8.894, 1.484, 21.924], [3.652, 1.523, 23.884], [1.903, 4.013, 22.107], [2.57, 8.873, 14.604], [0.152, 2.899, 22.405], [1.762, 2.532, 18.103], [3.913, 9.114, 18.56], [3.297, 4.176, 16.544], [5.399, 1.485, 21.924], [3.648, 6.783, 23.855], [0.721, 10.453, 19.002], [10.095, 9.26, 15.991], [5.178, 7.588, 18.211], [1.906, 9.27, 22.096], [5.62, 6.479, 19.871], [3.671, 7.953, 20.305], [7.151, 4.344, 23.928], [9.382, 4.796, 19.27], [3.647, 4.341, 23.93], [0.154, 8.153, 22.376], [5.399, 5.491, 23.494], [8.899, 4.01, 22.113], [8.767, 8.835, 18.66], [3.657, 9.579, 23.914], [8.904, 0.229, 23.502], [8.495, 7.953, 14.888], [5.399, 4.011, 22.118], [0.153, 4.343, 23.923], [7.154, 8.15, 22.38], [1.806, 2.801, 15.933], [0.15, 6.783, 23.848], [5.396, 6.738, 21.902], [0.383, 2.739, 20.217], [8.756, 6.793, 19.648], [5.408, 9.268, 22.099], [1.903, 6.743, 21.898], [5.943, 10.126, 18.796], [1.603, 4.907, 19.007], [7.148, 1.525, 23.885], [0.155, 9.581, 23.914], [0.153, 1.524, 23.875], [0.226, 8.869, 18.002], [3.655, 8.151, 22.377], [7.148, 6.783, 23.856], [7.507, 4.088, 18.648], [2.12, 8.091, 18.286], [5.512, 2.481, 11.907], [7.097, 7.858, 20.29], [8.895, 6.74, 21.898], [7.158, 9.58, 23.919], [6.88, 2.639, 19.964], [0.402, 4.218, 16.8], [3.616, 2.696, 20.235], [1.902, 5.491, 23.486], [6.74, 1.595, 14.265], [7.148, 2.897, 22.411], [0.168, 7.705, 20.195], [5.941, 6.64, 16.577], [8.9, 5.491, 23.489], [10.317, 6.826, 17.927], [7.11, 5.236, 20.273], [5.406, 0.229, 23.503], [1.907, 1.487, 21.922], [5.303, 1.44, 19.701], [8.903, 9.268, 22.097], [1.906, 0.229, 23.5], [9.161, 2.727, 18.003], [1.829, 1.31, 19.831], [3.507, 3.996, 18.642], [5.663, 5.073, 15.193], [1.495, 6.711, 15.751], [7.104, 8.385, 16.551], [0.209, 3.707, 18.696], [0.106, 5.93, 16.439], [3.479, 10.477, 15.076], [0.106, 10.044, 13.194], [7.485, 6.162, 18.017], [4.844, 2.41, 17.987], [3.675, 1.883, 15.839], [3.576, 0.2, 19.764], [3.373, 6.568, 10.963], [7.06, 3.11, 16.599], [3.808, 5.502, 19.885], [6.817, 6.953, 14.409], [7.878, 9.739, 14.129], [6.93, 2.734, 12.91], [7.329, 9.504, 17.888], [5.405, 4.808, 17.796], [10.453, 0.105, 14.846], [9.161, 6.163, 15.572], [3.444, 10.054, 16.918], [8.424, 1.953, 16.586], [7.835, 0.417, 17.023], [5.009, 3.342, 16.068], [1.503, 0.799, 15.331]]}, "structure_after_r2SCAN": {"cell_angstrom": [10.5, 10.5, 29.0], "elements": "Si O Si Si Si O O Si O O Si O O O O O Si O Si O O O O Si O Si Si O O O O Si O O O Si Si Si O O O Si Si Si Si O Si O O O O O O Si O O Si O O O O O O O O O Si O O Si O O Hf Hf O O O O Hf O Hf O O O O O O O Hf O O O O Hf Hf O O O Hf Hf O O Hf Hf O O O Hf O O O O O O O Hf Hf O Hf O O O O O O O O Hf O Hf O Hf Hf O O Hf O Hf O Hf O Hf Hf O O O Ge Ge Ta O O O O O O O O O O Ge Ge O Ge O O Ge O Ta O", "tags": "0001010000011000011101010110001101000011101101101010110000110100111010112122212111221112112122221221222122112211222122111122111212112112212211111111111111111111111111111", "positions_angstrom": [[4.517, 4.554, 6.061], [3.075, 4.313, 6.754], [4.161, 9.939, 6.078], [6.261, 10.528, 13.869], [8.043, 7.101, 6.144], [4.402, 0.362, 10.069], [4.951, 3.144, 5.405], [3.866, 0.668, 8.559], [1.1, 3.578, 8.421], [8.564, 9.489, 8.51], [5.426, 1.963, 6.422], [9.467, 0.81, 10.422], [3.77, 7.199, 15.701], [9.339, 2.092, 8.149], [1.422, 2.11, 6.314], [8.844, 5.83, 5.547], [1.598, 0.598, 6.895], [5.65, 10.294, 12.403], [5.52, 9.933, 10.842], [6.988, 10.258, 10.263], [9.036, 8.365, 6.206], [3.349, 1.0, 13.179], [6.899, 2.22, 6.987], [5.964, 5.601, 13.598], [2.257, 0.732, 8.373], [4.796, 6.772, 10.808], [8.564, 10.002, 10.045], [7.51, 6.721, 7.641], [4.508, 1.939, 7.776], [8.569, 0.456, 6.253], [1.017, 7.872, 11.763], [10.142, 8.602, 12.258], [5.689, 4.797, 7.168], [4.475, 3.25, 13.993], [2.621, 10.382, 5.859], [6.006, 6.187, 7.94], [9.541, 4.578, 6.263], [8.461, 1.982, 6.768], [5.142, 8.358, 10.778], [5.574, 6.117, 9.522], [9.203, 8.843, 10.966], [9.264, 9.726, 7.042], [3.943, 2.421, 12.685], [1.961, 6.55, 11.91], [1.624, 3.633, 6.868], [0.336, 2.463, 12.115], [9.499, 2.192, 11.257], [5.227, 0.574, 5.607], [5.283, 6.03, 12.196], [0.638, 4.596, 6.004], [2.816, 3.267, 11.913], [5.017, 7.252, 7.22], [9.342, 1.703, 15.22], [2.467, 7.306, 14.79], [9.304, 4.631, 7.896], [4.519, 5.859, 5.07], [5.155, 7.275, 5.593], [0.322, 10.137, 7.087], [7.029, 4.42, 13.259], [5.04, 10.124, 14.871], [6.736, 7.377, 5.209], [9.374, 7.63, 13.262], [4.384, 8.617, 5.172], [4.37, 9.854, 7.718], [1.083, 5.167, 11.799], [9.531, 3.5, 10.289], [1.348, 3.696, 12.458], [8.979, 3.137, 5.746], [2.649, 6.526, 13.381], [10.008, 3.449, 8.781], [8.179, 2.184, 12.146], [1.311, 3.744, 14.075], [3.199, 2.95, 22.218], [1.575, 6.786, 19.634], [8.442, 1.539, 21.733], [3.201, 1.578, 23.693], [1.452, 4.068, 21.916], [2.291, 8.893, 14.377], [-0.3, 2.953, 22.214], [1.404, 2.578, 17.93], [3.5, 9.156, 18.381], [2.92, 4.217, 16.374], [4.947, 1.539, 21.732], [3.197, 6.838, 23.664], [0.325, 10.54, 18.781], [9.767, 9.286, 15.856], [4.786, 7.65, 18.048], [1.454, 9.324, 21.904], [5.186, 6.514, 19.697], [3.222, 8.011, 20.12], [6.699, 4.398, 23.737], [8.962, 4.851, 19.109], [3.196, 4.396, 23.739], [-0.298, 8.208, 22.185], [4.947, 5.546, 23.302], [8.448, 4.065, 21.922], [8.358, 8.884, 18.5], [3.205, 9.634, 23.723], [8.452, 0.283, 23.31], [8.199, 7.948, 14.775], [4.947, 4.066, 21.927], [-0.299, 4.398, 23.731], [6.702, 8.204, 22.189], [1.431, 2.811, 15.773], [-0.302, 6.838, 23.656], [4.945, 6.793, 21.71], [-0.041, 2.79, 20.024], [8.325, 6.848, 19.464], [4.956, 9.322, 21.908], [1.452, 6.798, 21.706], [5.544, 10.198, 18.607], [1.18, 4.948, 18.834], [6.696, 1.58, 23.694], [-0.296, 9.635, 23.723], [-0.299, 1.579, 23.684], [-0.178, 8.915, 17.871], [3.203, 8.205, 22.186], [6.696, 6.838, 23.665], [7.093, 4.12, 18.49], [1.715, 8.139, 18.104], [5.329, 2.475, 11.793], [6.653, 7.906, 20.096], [8.443, 6.794, 21.707], [6.706, 9.635, 23.728], [6.461, 2.678, 19.802], [0.031, 4.247, 16.625], [3.196, 2.752, 20.056], [1.451, 5.546, 23.295], [6.565, 1.626, 14.174], [6.697, 2.952, 22.22], [-0.258, 7.787, 19.997], [5.577, 6.7, 16.433], [8.449, 5.546, 23.297], [9.948, 6.86, 17.741], [6.672, 5.276, 20.098], [4.954, 0.284, 23.312], [1.455, 1.541, 21.731], [4.885, 1.483, 19.533], [8.452, 9.323, 21.905], [1.455, 0.284, 23.309], [8.757, 2.784, 17.825], [1.424, 1.371, 19.646], [3.086, 4.051, 18.473], [5.3, 5.119, 15.068], [1.132, 6.751, 15.529], [6.743, 8.431, 16.39], [-0.218, 3.767, 18.52], [-0.232, 5.961, 16.262], [3.164, 10.508, 14.888], [-0.156, 10.051, 13.069], [7.098, 6.2, 17.842], [4.445, 2.465, 17.825], [3.314, 1.919, 15.658], [3.16, 0.252, 19.57], [3.172, 6.592, 10.81], [6.668, 3.153, 16.446], [3.36, 5.568, 19.703], [6.509, 6.984, 14.276], [7.661, 9.781, 14.065], [6.718, 2.766, 12.82], [6.938, 9.569, 17.718], [5.005, 4.865, 17.665], [10.109, 0.126, 14.704], [8.793, 6.142, 15.431], [3.071, 10.08, 16.721], [8.042, 2.006, 16.396], [7.474, 0.459, 16.832], [4.626, 3.383, 15.938], [1.181, 0.823, 15.124]]}, "run_times": ["melt and quench of 2 cells with the learned potential PET-MAD, 64 runs (169 atoms): 2,138 to 6,758 s each on 4 vCPUs (AMD EPYC, Intel Xeon).", "r²SCAN relaxation, 127 runs (169 atoms): 109 to 902 s each on 16 vCPUs (AMD EPYC, Intel Xeon).", "HSE06 single point, 4 runs (169 atoms): 449 to 876 s each on 16 vCPUs (AMD EPYC, Intel Xeon)."]}